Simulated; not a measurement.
{"formula": "TiAl", "space_group": "P4/mmm", "property": "the elastic constants, and the bulk, shear and Young's moduli", "method": {"name": "small strains, starting from the crystal as relaxed in OFR2", "program": "VASP 6.6.1", "run_in": "OFR2", "as_run": ["VASP strained the relaxed crystal, in OFR2."], "in_general": "The cell is strained slightly along each independent direction, its atoms are relaxed, and the elastic constants are read from the stresses, in the ground state's own method and magnetic order. The moduli are Hill's means for a dense polycrystal at 0 K. They say how a perfect crystal gives at first, and nothing of when it yields or breaks. Our DFT code, VASP or ABINIT gives the forces and stresses, and our own scripts fit the constants to them. Outside our DFT code they also relax the atoms, and they correct VASP's stress for its cutoff."}, "notes": ["VASP strained the relaxed crystal, in OFR2."], "values": {"bulk_modulus_in_GPa": 123, "shear_modulus_in_GPa": 78, "Young's_modulus_in_GPa": 193}, "structure": {"cell": {"a": 2.801, "c": 4.045}, "sites": [["Ti", "1a", 0, 0, 0], ["Al", "1d", 0.5, 0.5, 0.5]], "relaxed_in": "OFR2", "starting_structure": "a calculated one from the Materials Project"}, "notes_on_the_results": {"notes": ["Elastic constants in GPa (atoms relaxed under strains of about 2%, x along a and y in the plane of a and b): C₁₁ = 220, C₁₂ = 62.0, C₁₃ = 89.5, C₃₃ = 187, C₄₄ = 123, C₆₆ = 48.2.", "A polycrystal, by Hill's mean: bulk modulus 123 GPa, shear modulus 78.0 GPa, Young's modulus 193 GPa, Poisson's ratio 0.24."]}, "run_times": {"this_calculation": ["The learned potential PET-OMat, finite-difference Hessian to precondition DFT's relaxation, 4 runs (2 atoms): 1 to 2 s each on 4 vCPUs (AMD EPYC), summing to 7 s.", "VASP, OFR2 relaxation in a fixed cell for the elastic constants, 3 runs (2 atoms, 16,820 k-points, 1 step): 3.7 to 6.5 min each on 32 vCPUs (AMD EPYC), summing to 15 min.", "VASP, OFR2 relaxation in a fixed cell for the elastic constants (2 atoms, 16,820 k-points, 1 step): 3.4 min on 16 vCPUs (AMD EPYC).", "Together these used 8.9 vCPU-hours."]}}